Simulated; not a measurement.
{"formula": "NbVAu", "space_group": "Fmm2", "property": "relaxed structure and formation energy", "method": {"name": "r²SCAN", "program": "our DFT code", "known_error": "On magnetic metals in our tests, it missed measured formation enthalpies by 0.08 eV per atom and volumes by 2% on average. Its competing phases and elements may have used any of our builds. Put on one zero, their energies agreed within 0.13 meV per atom in nine of ten, but about one magnetic run in fifty ended in another state."}, "notes": ["A learned potential took the relaxation's first steps, and DFT finished it. No distortion of lower symmetry was looked for, except any that an order of spins or orbitals brings, so the crystal may be unstable against one.", "The values with spin–orbit coupling rest on a further run, with no atom moved and the spins started along c. All the others leave it out. In our tests on six compounds, our DFT code and VASP differed by 0.01 eV per atom on average in the coupling's effect on the formation energy.", "The hull is built from a list of measured and predicted phases of these elements, in the same method. Most of those were relaxed by a learned potential and then loosely by DFT, which in a few left the potential's cell as it was.", "In our tests the cohesive energies of 22 transition metals missed by 0.4 eV per atom on average, and a compound carries its elements' errors in proportion.", "The states at the Fermi level are averaged over about 0.1 eV.", "The formation energy is relative to bcc Nb, bcc V and fcc Au.", "Our list of phases has no other structure of this formula, so none was compared."], "caution": "Some of these results are doubtful; see the notes after them.", "values": {"formation_energy_eV_per_atom": -0.071, "energy_above_hull_meV_per_atom": 90, "cohesive_energy_eV_per_atom": 4.91, "band_gap_eV": 0.0, "states_at_fermi_level_per_eV_per_atom": 0.64, "unenhanced_sommerfeld_coefficient_mJ_per_K2_per_mol_of_atoms": 1.52, "density_g_per_cm3": 11.55, "volume_Å3_per_atom": 16.33, "magnetic_order": "antiferromagnetic", "kind_of_order_is_decided_in_this_method": true, "net_moment_μB_per_formula_unit": 0.0, "formation_energy_with_spin_orbit_eV_per_atom": -0.095, "band_gap_with_spin_orbit_eV": 0.0, "states_at_fermi_level_with_spin_orbit_per_eV_per_atom": 0.64, "dimensions_of_bonding": 3, "is_polar": true, "nearest_neighbours_Å": {"Au–Au": 2.74, "Nb–Nb": 2.74, "V–V": 2.74}, "neighbours": {"Nb": "6 Nb (4 at 2.74 and 2 at 3.53 Å), 4 V (2 at 2.78 and 2 at 3.00 Å) and 4 Au (2 at 2.92 and 2 at 3.13 Å)", "V": "4 V at 2.74 Å, 4 Au (2 at 2.77 and 2 at 2.99 Å) and 4 Nb (2 at 2.78 and 2 at 3.00 Å) [cuboctahedron]", "Au": "4 Au at 2.74 Å, 4 V (2 at 2.77 and 2 at 2.99 Å) and 4 Nb (2 at 2.92 and 2 at 3.13 Å)"}, "lowest_mixture_of_other_formulas": [{"formula": "Nb3Au2", "space_group": "I4/mmm", "share_of_atoms": 0.556, "formation_energy_eV_per_atom": -0.193, "structure_is_from": "the Materials Project"}, {"formula": "V3Au", "space_group": "Pm-3n", "share_of_atoms": 0.444, "formation_energy_eV_per_atom": -0.121, "structure_is_from": "the Materials Project"}], "energy_above_that_mixture_meV_per_atom": 90}, "structure": {"cell": {"a": 3.535, "b": 4.196, "c": 13.213}, "sites": [["Nb", "4a", 0, 0, 0], ["V", "4a", 0, 0, 0.3377], ["Au", "4a", 0, 0, 0.6763]], "relaxed_in": "r²SCAN", "before_relaxation": {"source": "a calculated one from the Alexandria database", "space_group": "Fmm2", "cell": {"a": 3.49, "b": 4.284, "c": 13.27}, "sites": [["Nb", "4a", 0, 0, 0], ["V", "4a", 0, 0, 0.3411], ["Au", "4a", 0, 0, 0.6788]]}}, "notes_on_the_results": {"notes": ["Only some starts reach its moments, and DFT often gives such a metal moments that the real one lacks, so this one's may not be real."]}, "run_times": {"relaxation_and_ground_state": ["The learned potential PET-OMat, first guess at the structure, which DFT may not use (3 atoms): 14 s on 4 vCPUs (AMD EPYC).", "Our DFT code, r²SCAN single point, 13 runs: from 9 s (3 atoms, 768 k-points, light settings) to 42 s (12 atoms, 200 k-points, spin-polarised, light settings) on 4 vCPUs (Intel Xeon), summing to 4.5 min.", "Our DFT code, r²SCAN single point, 4 runs (6 atoms, spin-polarised): from 7 s (384 k-points, light settings) to 78 s (2,304 k-points) on 16 vCPUs, summing to 2.6 min.", "Our DFT code, r²SCAN relaxation, 2 runs (3 atoms, 768 k-points): 21 s (6 steps) and 27 s (7 steps) on 4 vCPUs (Intel Xeon).", "Our DFT code, r²SCAN relaxation, 6 runs: from 10 s (6 atoms, 384 k-points, spin-polarised, 6 steps) to 2.6 min (6 atoms, 2,304 k-points, spin-polarised, 4 steps) on 16 vCPUs, summing to 4.8 min.", "Our DFT code, r²SCAN single point with band energies (6 atoms, 2,304 k-points, bands at 373 k-points, spin-polarised): 32 s on 16 vCPUs (Intel Xeon).", "Our DFT code, r²SCAN single point with density of states (6 atoms, 288 k-points, 2,304-point k-mesh for the density of states, spin-polarised): 18 s on 16 vCPUs (Intel Xeon).", "Our DFT code, r²SCAN+SOC single point with density of states (6 atoms, 288 k-points, 2,304-point k-mesh for the density of states): 47 s on 16 vCPUs (Intel Xeon).", "Together these used 2.8 vCPU-hours."]}}